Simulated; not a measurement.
{"material": "amorphous Ta₀.₈Sc₀.₂O₁.₉₇N₀.₂₂ on 4H-SiC", "family": "amorphous insulators on GaN and silicon carbide", "design": {"channel": "4H-SiC", "host": "Ta", "guest": "Sc", "share": 0.2, "nitrogen": 0.1}, "what": "one periodic stack of amorphous Ta₀.₈Sc₀.₂O₁.₉₇N₀.₂₂ and 4H-SiC(0001), with two interfaces", "formula": "Sc6Ta24C120H24N8O69Si120", "method": "Quenched from the melt with the learned potential PET-MAD, and partly relaxed in r²SCAN with the channel's inner planes held. The barriers use this stack's line-up, HSE06 edges for the channel, and dielectric-dependent PBE0 edges for the vibrating glass. The channel is two mirrored halves, whose backs are capped with hydrogen and face each other across a gap.", "check_against_measurements": {"summary": "Barriers for holes were compared with 18 photoemission values from three groups, mostly of simple oxides on GaN. A change of insulator within one group's values was 0.63 eV off, against 1.03 eV for predicting no change, but among the metal oxides alone it was hardly better than predicting no change. Barriers for electrons failed the same check (1.6 eV off, no better than no change), and oxynitrides, the interface's own dipole and the other properties are unchecked.", "properties": {"barrier for holes": {"bar": "missed, with an error in a change of 0.63 eV, where 0.5 was allowed and predicting no change gives 1.03", "least_change_taken_as_resolved": "0.65 eV"}}, "failed": {"barrier for electrons": "an error in a change of 1.63 eV, against a bar of 0.50 and 1.60 for predicting no change"}}, "known_limit": "Against 12 measured cases on GaN and SiC, ten of this method's conduction edges were within about 0.8 eV, as often high as low. MgO's was about 3 eV too low, and that of an oxide of Al and Ti 1.5 eV too high. So a change in the barrier for electrons between insulators was no better than predicting none.", "caveats": ["By our own rule, a cell is partly crystallised if its cations' strongest Bragg peak is over half a perfect crystal's. Glassy ones have 0.15 to 0.4 of it, and some lie between.", "The hybrid's gaps of these glasses can miss those of real films by about 2 eV either way. Silica's is 9.9 eV against a measured 8.9 (Afanas'ev and Stesmans, 2000), and MgO's barriers on GaN are 2.3 eV for holes and 0.1 for electrons, against a measured 1.2 and 2.8 (Supardan and colleagues, 2019)."], "quench_ps": 13.8, "partly_crystallised": false, "strongest_bragg_peak_of_the_cations": 0.456, "barriers_ev": {"electrons": 0.002, "holes": 1.695}, "r2scan_gap_at_one_k_point_ev": 2.396, "largest_force_left_ev_angstrom": 0.37, "structure_from_learned_potential": {"lattice_angstrom": [[9.228, 5.328, 0.0], [-9.228, 5.328, 0.0], [0.0, 0.0, 45.171]], "sites_fractional": [["Si", 0.999, 0.4983, 0.6078], ["Si", 0.1635, 0.8332, 0.6052], ["Si", 0.9966, 0.9963, 0.6071], ["Si", 0.1635, 0.3317, 0.6051], ["Si", 0.329, 0.6625, 0.6072], ["Si", 0.3307, 0.1648, 0.6063], ["Si", 0.4981, 0.5029, 0.6071], ["Si", 0.669, 0.8378, 0.6091], ["Si", 0.4944, 0.0003, 0.6084], ["Si", 0.6619, 0.3346, 0.6066], ["Si", 0.8303, 0.666, 0.6071], ["Si", 0.8297, 0.1662, 0.6073], ["C", 0.1644, 0.6654, 0.5933], ["C", 0.3313, 0.9988, 0.5921], ["C", 0.1634, 0.1642, 0.5932], ["C", 0.3313, 0.4994, 0.5923], ["C", 0.4976, 0.8334, 0.595], ["C", 0.496, 0.3344, 0.5928], ["C", 0.6651, 0.6691, 0.5931], ["C", 0.8327, 0.0013, 0.5931], ["C", 0.6617, 0.1658, 0.5939], ["C", 0.8329, 0.4994, 0.5936], ["C", 0.9969, 0.8312, 0.5924], ["C", 0.9963, 0.3323, 0.5927], ["Si", 0.1662, 0.6662, 0.5511], ["Si", 0.3336, 0.9999, 0.5507], ["Si", 0.1659, 0.1659, 0.5511], ["Si", 0.3335, 0.5002, 0.5508], ["Si", 0.4997, 0.8334, 0.552], ["Si", 0.4993, 0.3337, 0.5511], ["Si", 0.6665, 0.6675, 0.5514], ["Si", 0.8332, 1.0, 0.5514], ["Si", 0.6654, 0.1662, 0.5515], ["Si", 0.8335, 0.5, 0.5514], ["Si", 0.9991, 0.8329, 0.5508], ["Si", 0.9989, 0.333, 0.551], ["C", 0.1667, 0.5, 0.5371], ["C", 0.3333, 0.8333, 0.5371], ["C", 0.1667, 1.0, 0.5371], ["C", 0.3333, 0.3333, 0.5371], ["C", 0.5, 0.6667, 0.5371], ["C", 0.5, 0.1667, 0.5371], ["C", 0.6667, 0.5, 0.5371], ["C", 0.8333, 0.8333, 0.5371], ["C", 0.6667, 1.0, 0.5371], ["C", 0.8333, 0.3333, 0.5371], ["C", 0.0, 0.6667, 0.5371], ["C", 0.0, 0.1667, 0.5371], ["Si", 0.1667, 0.5, 0.4952], ["Si", 0.3333, 0.8333, 0.4952], ["Si", 0.1667, 1.0, 0.4952], ["Si", 0.3333, 0.3333, 0.4952], ["Si", 0.5, 0.6667, 0.4952], ["Si", 0.5, 0.1667, 0.4952], ["Si", 0.6667, 0.5, 0.4952], ["Si", 0.8333, 0.8333, 0.4952], ["Si", 0.6667, 1.0, 0.4952], ["Si", 0.8333, 0.3333, 0.4952], ["Si", 0.0, 0.6667, 0.4952], ["Si", 0.0, 0.1667, 0.4952], ["C", 0.1667, 0.6667, 0.4812], ["C", 0.3333, 0.0, 0.4812], ["C", 0.1667, 0.1667, 0.4812], ["C", 0.3333, 0.5, 0.4812], ["C", 0.5, 0.8333, 0.4812], ["C", 0.5, 0.3333, 0.4812], ["C", 0.6667, 0.6667, 0.4812], ["C", 0.8333, 0.0, 0.4812], ["C", 0.6667, 0.1667, 0.4812], ["C", 0.8333, 0.5, 0.4812], ["C", 0.0, 0.8333, 0.4812], ["C", 0.0, 0.3333, 0.4812], ["Si", 0.1667, 0.6667, 0.4394], ["Si", 0.3333, 0.0, 0.4394], ["Si", 0.1667, 0.1667, 0.4394], ["Si", 0.3333, 0.5, 0.4394], ["Si", 0.5, 0.8333, 0.4394], ["Si", 0.5, 0.3333, 0.4394], ["Si", 0.6667, 0.6667, 0.4394], ["Si", 0.8333, 0.0, 0.4394], ["Si", 0.6667, 0.1667, 0.4394], ["Si", 0.8333, 0.5, 0.4394], ["Si", 0.0, 0.8333, 0.4394], ["Si", 0.0, 0.3333, 0.4394], ["C", 1.0, 0.5, 0.4256], ["C", 0.1667, 0.8333, 0.4256], ["C", 0.0, 0.0, 0.4256], ["C", 0.1667, 0.3333, 0.4256], ["C", 0.3333, 0.6667, 0.4256], ["C", 0.3333, 0.1667, 0.4256], ["C", 0.5, 0.5, 0.4256], ["C", 0.6667, 0.8333, 0.4256], ["C", 0.5, 1.0, 0.4256], ["C", 0.6667, 0.3333, 0.4256], ["C", 0.8333, 0.6667, 0.4256], ["C", 0.8333, 0.1667, 0.4256], ["Si", 1.0, 0.5, 0.3837], ["Si", 0.1667, 0.8333, 0.3837], ["Si", 0.0, 0.0, 0.3837], ["Si", 0.1667, 0.3333, 0.3837], ["Si", 0.3333, 0.6667, 0.3837], ["Si", 0.3333, 0.1667, 0.3837], ["Si", 0.5, 0.5, 0.3837], ["Si", 0.6667, 0.8333, 0.3837], ["Si", 0.5, 1.0, 0.3837], ["Si", 0.6667, 0.3333, 0.3837], ["Si", 0.8333, 0.6667, 0.3837], ["Si", 0.8333, 0.1667, 0.3837], ["C", 0.1667, 0.6667, 0.3698], ["C", 0.3333, 0.0, 0.3698], ["C", 0.1667, 0.1667, 0.3698], ["C", 0.3333, 0.5, 0.3698], ["C", 0.5, 0.8333, 0.3698], ["C", 0.5, 0.3333, 0.3698], ["C", 0.6667, 0.6667, 0.3698], ["C", 0.8333, 0.0, 0.3698], ["C", 0.6667, 0.1667, 0.3698], ["C", 0.8333, 0.5, 0.3698], ["C", 0.0, 0.8333, 0.3698], ["C", 0.0, 0.3333, 0.3698], ["H", 0.1667, 0.6667, 0.3461], ["H", 0.3333, 0.0, 0.3461], ["H", 0.1667, 0.1667, 0.3461], ["H", 0.3333, 0.5, 0.3461], ["H", 0.5, 0.8333, 0.3461], ["H", 0.5, 0.3333, 0.3461], ["H", 0.6667, 0.6667, 0.3461], ["H", 0.8333, 0.0, 0.3461], ["H", 0.6667, 0.1667, 0.3461], ["H", 0.8333, 0.5, 0.3461], ["H", 0.0, 0.8333, 0.3461], ["H", 0.0, 0.3333, 0.3461], ["Si", 0.0018, 0.5036, 0.9998], ["Si", 0.1694, 0.8355, 0.0002], ["Si", 0.0009, 0.006, 0.9992], ["Si", 0.1636, 0.334, 0.9994], ["Si", 0.3364, 0.6693, 0.999], ["Si", 0.3325, 0.167, 0.9998], ["Si", 0.5005, 0.4984, 0.0002], ["Si", 0.6699, 0.8357, 0.0007], ["Si", 0.4985, 0.9983, 0.0006], ["Si", 0.6658, 0.3351, 0.9996], ["Si", 0.8333, 0.6657, 0.0003], ["Si", 0.8318, 0.1676, 0.0008], ["C", 0.1691, 0.6691, 0.0138], ["C", 0.3331, 0.0004, 0.0142], ["C", 0.1664, 0.1694, 0.0137], ["C", 0.3324, 0.5002, 0.013], ["C", 0.5012, 0.8337, 0.0143], ["C", 0.4991, 0.3323, 0.0142], ["C", 0.668, 0.6666, 0.0142], ["C", 0.8354, 0.0021, 0.0145], ["C", 0.6642, 0.1671, 0.0134], ["C", 0.8343, 0.5005, 0.014], ["C", 0.001, 0.8364, 0.0125], ["C", 0.9996, 0.3363, 0.0139], ["Si", 0.1673, 0.6672, 0.0556], ["Si", 0.3332, 0.9999, 0.0558], ["Si", 0.1664, 0.1674, 0.0555], ["Si", 0.3329, 0.4999, 0.0552], ["Si", 0.5, 0.8332, 0.0557], ["Si", 0.4997, 0.333, 0.0556], ["Si", 0.667, 0.6664, 0.0557], ["Si", 0.8341, 0.0004, 0.0558], ["Si", 0.666, 0.1667, 0.0555], ["Si", 0.8334, 0.4999, 0.0557], ["Si", 0.0001, 0.8341, 0.0553], ["Si", 0.0002, 0.3341, 0.0556], ["C", 0.1667, 0.5, 0.0696], ["C", 0.3333, 0.8333, 0.0696], ["C", 0.1667, 1.0, 0.0696], ["C", 0.3333, 0.3333, 0.0696], ["C", 0.5, 0.6667, 0.0696], ["C", 0.5, 0.1667, 0.0696], ["C", 0.6667, 0.5, 0.0696], ["C", 0.8333, 0.8333, 0.0696], ["C", 0.6667, 1.0, 0.0696], ["C", 0.8333, 0.3333, 0.0696], ["C", 0.0, 0.6667, 0.0696], ["C", 0.0, 0.1667, 0.0696], ["Si", 0.1667, 0.5, 0.1115], ["Si", 0.3333, 0.8333, 0.1115], ["Si", 0.1667, 1.0, 0.1115], ["Si", 0.3333, 0.3333, 0.1115], ["Si", 0.5, 0.6667, 0.1115], ["Si", 0.5, 0.1667, 0.1115], ["Si", 0.6667, 0.5, 0.1115], ["Si", 0.8333, 0.8333, 0.1115], ["Si", 0.6667, 1.0, 0.1115], ["Si", 0.8333, 0.3333, 0.1115], ["Si", 0.0, 0.6667, 0.1115], ["Si", 0.0, 0.1667, 0.1115], ["C", 0.1667, 0.6667, 0.1254], ["C", 0.3333, 0.0, 0.1254], ["C", 0.1667, 0.1667, 0.1254], ["C", 0.3333, 0.5, 0.1254], ["C", 0.5, 0.8333, 0.1254], ["C", 0.5, 0.3333, 0.1254], ["C", 0.6667, 0.6667, 0.1254], ["C", 0.8333, 0.0, 0.1254], ["C", 0.6667, 0.1667, 0.1254], ["C", 0.8333, 0.5, 0.1254], ["C", 0.0, 0.8333, 0.1254], ["C", 0.0, 0.3333, 0.1254], ["Si", 0.1667, 0.6667, 0.1672], ["Si", 0.3333, 0.0, 0.1672], ["Si", 0.1667, 0.1667, 0.1672], ["Si", 0.3333, 0.5, 0.1672], ["Si", 0.5, 0.8333, 0.1672], ["Si", 0.5, 0.3333, 0.1672], ["Si", 0.6667, 0.6667, 0.1672], ["Si", 0.8333, 0.0, 0.1672], ["Si", 0.6667, 0.1667, 0.1672], ["Si", 0.8333, 0.5, 0.1672], ["Si", 0.0, 0.8333, 0.1672], ["Si", 0.0, 0.3333, 0.1672], ["C", 1.0, 0.5, 0.181], ["C", 0.1667, 0.8333, 0.181], ["C", 0.0, 0.0, 0.181], ["C", 0.1667, 0.3333, 0.181], ["C", 0.3333, 0.6667, 0.181], ["C", 0.3333, 0.1667, 0.181], ["C", 0.5, 0.5, 0.181], ["C", 0.6667, 0.8333, 0.181], ["C", 0.5, 1.0, 0.181], ["C", 0.6667, 0.3333, 0.181], ["C", 0.8333, 0.6667, 0.181], ["C", 0.8333, 0.1667, 0.181], ["Si", 1.0, 0.5, 0.223], ["Si", 0.1667, 0.8333, 0.223], ["Si", 0.0, 0.0, 0.223], ["Si", 0.1667, 0.3333, 0.223], ["Si", 0.3333, 0.6667, 0.223], ["Si", 0.3333, 0.1667, 0.223], ["Si", 0.5, 0.5, 0.223], ["Si", 0.6667, 0.8333, 0.223], ["Si", 0.5, 1.0, 0.223], ["Si", 0.6667, 0.3333, 0.223], ["Si", 0.8333, 0.6667, 0.223], ["Si", 0.8333, 0.1667, 0.223], ["C", 0.1667, 0.6667, 0.2369], ["C", 0.3333, 0.0, 0.2369], ["C", 0.1667, 0.1667, 0.2369], ["C", 0.3333, 0.5, 0.2369], ["C", 0.5, 0.8333, 0.2369], ["C", 0.5, 0.3333, 0.2369], ["C", 0.6667, 0.6667, 0.2369], ["C", 0.8333, 0.0, 0.2369], ["C", 0.6667, 0.1667, 0.2369], ["C", 0.8333, 0.5, 0.2369], ["C", 0.0, 0.8333, 0.2369], ["C", 0.0, 0.3333, 0.2369], ["H", 0.1667, 0.6667, 0.2606], ["H", 0.3333, 0.0, 0.2606], ["H", 0.1667, 0.1667, 0.2606], ["H", 0.3333, 0.5, 0.2606], ["H", 0.5, 0.8333, 0.2606], ["H", 0.5, 0.3333, 0.2606], ["H", 0.6667, 0.6667, 0.2606], ["H", 0.8333, 0.0, 0.2606], ["H", 0.6667, 0.1667, 0.2606], ["H", 0.8333, 0.5, 0.2606], ["H", 0.0, 0.8333, 0.2606], ["H", 0.0, 0.3333, 0.2606], ["O", 0.5345, 0.0479, 0.8566], ["O", 0.1711, 0.8352, 0.9626], ["O", 0.4772, 0.9783, 0.9643], ["O", 0.9855, 0.3319, 0.9125], ["Ta", 0.8572, 0.8321, 0.6717], ["Sc", 0.3351, 0.4478, 0.8156], ["O", 0.8445, 0.6573, 0.9635], ["Ta", 0.2985, 0.3212, 0.8807], ["Ta", 0.2884, 0.693, 0.7867], ["O", 0.6721, 0.3593, 0.7496], ["O", 0.4597, 0.5023, 0.8571], ["Ta", 0.3052, 0.9841, 0.6672], ["O", 0.0196, 0.836, 0.9168], ["O", 0.4894, 0.3182, 0.9089], ["O", 0.0679, 0.8688, 0.7603], ["O", 0.8201, 0.1642, 0.6432], ["O", 0.4519, 0.6605, 0.8064], ["O", 0.1645, 0.1931, 0.9102], ["O", 0.2539, 0.092, 0.6952], ["O", 0.3263, 0.1449, 0.642], ["Ta", 0.696, 0.2125, 0.8265], ["N", 0.5124, 0.5014, 0.9626], ["O", 0.1445, 0.696, 0.8078], ["Ta", 0.4509, 0.6631, 0.8728], ["O", 0.4868, 0.3688, 0.6941], ["O", 0.6571, 0.1587, 0.9069], ["O", 0.317, 0.6396, 0.6438], ["N", 0.342, 0.9955, 0.9106], ["O", 0.7407, 0.1945, 0.7014], ["O", 0.7437, 0.0777, 0.8068], ["O", 0.7331, 0.8108, 0.7932], ["Sc", 0.1864, 0.0349, 0.9333], ["O", 0.8569, 0.9965, 0.6934], ["O", 0.5319, 0.1735, 0.8029], ["Sc", 0.9575, 0.5943, 0.8256], ["N", 0.8188, 0.6649, 0.645], ["O", 0.6706, 0.6723, 0.6901], ["O", 0.0316, 0.4339, 0.7061], ["O", 0.8303, 0.4993, 0.9153], ["O", 0.877, 0.9875, 0.7534], ["Ta", 0.719, 0.0306, 0.6766], ["O", 0.1627, 0.3405, 0.6412], ["Ta", 0.6844, 0.013, 0.8831], ["O", 0.2127, 0.4789, 0.7834], ["N", 0.6235, 0.848, 0.8549], ["O", 0.3198, 0.153, 0.9645], ["O", 0.9748, 0.5116, 0.8648], ["O", 0.4973, 0.8261, 0.9079], ["O", 0.3794, 0.4686, 0.7372], ["O", 0.3031, 0.5976, 0.6968], ["O", 0.1689, 0.844, 0.642], ["O", 0.8198, 0.1859, 0.8614], ["Ta", 0.8502, 0.3634, 0.888], ["O", 0.8273, 0.3884, 0.8113], ["O", 0.9476, 0.5793, 0.7394], ["Ta", 0.0883, 0.7619, 0.7286], ["O", 0.1445, 0.331, 0.9625], ["O", 0.0173, 0.5243, 0.9635], ["Ta", 0.3568, 0.847, 0.9349], ["O", 0.2455, 0.8472, 0.699], ["Ta", 0.9383, 0.8874, 0.7876], ["Ta", 0.6598, 0.4987, 0.6683], ["O", 0.5039, 0.515, 0.6435], ["Sc", 0.1744, 0.5008, 0.9356], ["O", 0.3373, 0.5138, 0.9057], ["Sc", 0.5368, 0.6844, 0.9402], ["Ta", 0.313, 0.2735, 0.7128], ["O", 0.9301, 0.763, 0.8171], ["O", 0.4793, 0.4096, 0.7964], ["Ta", 0.155, 0.4704, 0.6686], ["O", 0.349, 0.1937, 0.7503], ["N", 0.2311, 0.6792, 0.7469], ["Ta", 0.5113, 0.2874, 0.7736], ["O", 0.6747, 0.8357, 0.9653], ["O", 0.7778, 0.4673, 0.6947], ["O", 0.6649, 0.3502, 0.9638], ["O", 0.9751, 0.8014, 0.7007], ["O", 0.3022, 0.6484, 0.854], ["N", 0.6809, 0.8559, 0.647], ["O", 0.4605, 0.8857, 0.7924], ["Ta", 0.8299, 0.3708, 0.7228], ["O", 0.3535, 0.1921, 0.8631], ["Ta", 0.6072, 0.8604, 0.8113], ["Ta", 0.6244, 0.4647, 0.9349], ["O", 0.4772, 0.0024, 0.6459], ["Ta", 0.9914, 0.6735, 0.9346], ["Ta", 0.9557, 0.1655, 0.7691], ["O", 0.1905, 0.3185, 0.8497], ["Ta", 0.4781, 0.146, 0.886], ["O", 0.0201, 0.0774, 0.8017], ["O", 0.1216, 0.2617, 0.7473], ["O", 0.6798, 0.3226, 0.8627], ["O", 0.6526, 0.3521, 0.6423], ["O", 0.6435, 0.6255, 0.9126], ["O", 0.8753, 0.278, 0.757], ["Sc", 0.5044, 0.7041, 0.6742], ["O", 0.0206, 0.4977, 0.6443], ["O", 0.5519, 0.8867, 0.6946], ["N", 0.3405, 0.6773, 0.9606], ["O", 0.9884, 0.9727, 0.6431], ["Ta", 0.2156, 0.4849, 0.7347], ["N", 0.8408, 0.1625, 0.9637], ["O", 0.1903, 0.3328, 0.6951], ["Ta", 0.9631, 0.1575, 0.9374], ["O", 0.1666, 0.6804, 0.9179], ["O", 0.0124, 0.0269, 0.962], ["O", 0.8251, 0.0191, 0.9084]]}, "structure_after_r2scan": {"lattice_angstrom": [[9.228, 5.328, 0.0], [-9.228, 5.328, 0.0], [0.0, 0.0, 45.171]], "sites_fractional": [["Si", 0.003, 0.4986, 0.607], ["Si", 0.1667, 0.8337, 0.6051], ["Si", 0.0006, 0.998, 0.6058], ["Si", 0.165, 0.3309, 0.6042], ["Si", 0.3336, 0.6629, 0.606], ["Si", 0.3334, 0.1651, 0.606], ["Si", 0.5023, 0.5024, 0.6074], ["Si", 0.6728, 0.8377, 0.6082], ["Si", 0.4977, 0.001, 0.6075], ["Si", 0.6663, 0.3352, 0.6061], ["Si", 0.8345, 0.6664, 0.6063], ["Si", 0.8318, 0.1659, 0.6068], ["C", 0.1679, 0.6667, 0.593], ["C", 0.3336, 0.9991, 0.5919], ["C", 0.167, 0.1649, 0.5926], ["C", 0.3346, 0.4985, 0.5922], ["C", 0.5013, 0.8342, 0.5946], ["C", 0.4991, 0.334, 0.593], ["C", 0.6678, 0.6686, 0.5928], ["C", 0.8356, 0.002, 0.5926], ["C", 0.6646, 0.1664, 0.5935], ["C", 0.8364, 0.4997, 0.5931], ["C", 0.0008, 0.8321, 0.592], ["C", 0.9978, 0.3318, 0.5922], ["Si", 0.1667, 0.6665, 0.5509], ["Si", 0.3337, 0.9998, 0.5506], ["Si", 0.1666, 0.1661, 0.5507], ["Si", 0.3342, 0.4999, 0.5507], ["Si", 0.5004, 0.8336, 0.5516], ["Si", 0.4996, 0.3336, 0.5511], ["Si", 0.6667, 0.6673, 0.5513], ["Si", 0.8336, 0.0001, 0.551], ["Si", 0.6659, 0.1664, 0.5513], ["Si", 0.8342, 0.4999, 0.5512], ["Si", 0.9998, 0.8328, 0.5506], ["Si", 0.9989, 0.3328, 0.5508], ["C", 0.1667, 0.5, 0.5371], ["C", 0.3333, 0.8333, 0.5371], ["C", 0.1667, 1.0, 0.5371], ["C", 0.3333, 0.3333, 0.5371], ["C", 0.5, 0.6667, 0.5371], ["C", 0.5, 0.1667, 0.5371], ["C", 0.6667, 0.5, 0.5371], ["C", 0.8333, 0.8333, 0.5371], ["C", 0.6667, 1.0, 0.5371], ["C", 0.8333, 0.3333, 0.5371], ["C", 0.0, 0.6667, 0.5371], ["C", 0.0, 0.1667, 0.5371], ["Si", 0.1667, 0.5, 0.4952], ["Si", 0.3333, 0.8333, 0.4952], ["Si", 0.1667, 1.0, 0.4952], ["Si", 0.3333, 0.3333, 0.4952], ["Si", 0.5, 0.6667, 0.4952], ["Si", 0.5, 0.1667, 0.4952], ["Si", 0.6667, 0.5, 0.4952], ["Si", 0.8333, 0.8333, 0.4952], ["Si", 0.6667, 1.0, 0.4952], ["Si", 0.8333, 0.3333, 0.4952], ["Si", 0.0, 0.6667, 0.4952], ["Si", 0.0, 0.1667, 0.4952], ["C", 0.1667, 0.6667, 0.4812], ["C", 0.3333, 0.0, 0.4812], ["C", 0.1667, 0.1667, 0.4812], ["C", 0.3333, 0.5, 0.4812], ["C", 0.5, 0.8333, 0.4812], ["C", 0.5, 0.3333, 0.4812], ["C", 0.6667, 0.6667, 0.4812], ["C", 0.8333, 0.0, 0.4812], ["C", 0.6667, 0.1667, 0.4812], ["C", 0.8333, 0.5, 0.4812], ["C", 0.0, 0.8333, 0.4812], ["C", 0.0, 0.3333, 0.4812], ["Si", 0.1667, 0.6667, 0.4394], ["Si", 0.3333, 0.0, 0.4394], ["Si", 0.1667, 0.1667, 0.4394], ["Si", 0.3333, 0.5, 0.4394], ["Si", 0.5, 0.8333, 0.4394], ["Si", 0.5, 0.3333, 0.4394], ["Si", 0.6667, 0.6667, 0.4394], ["Si", 0.8333, 0.0, 0.4394], ["Si", 0.6667, 0.1667, 0.4394], ["Si", 0.8333, 0.5, 0.4394], ["Si", 0.0, 0.8333, 0.4394], ["Si", 0.0, 0.3333, 0.4394], ["C", 1.0, 0.5, 0.4256], ["C", 0.1667, 0.8333, 0.4256], ["C", 0.0, 0.0, 0.4256], ["C", 0.1667, 0.3333, 0.4256], ["C", 0.3333, 0.6667, 0.4256], ["C", 0.3333, 0.1667, 0.4256], ["C", 0.5, 0.5, 0.4256], ["C", 0.6667, 0.8333, 0.4256], ["C", 0.5, 1.0, 0.4256], ["C", 0.6667, 0.3333, 0.4256], ["C", 0.8333, 0.6667, 0.4256], ["C", 0.8333, 0.1667, 0.4256], ["Si", 1.0, 0.5, 0.3837], ["Si", 0.1667, 0.8333, 0.3837], ["Si", 0.0, 0.0, 0.3837], ["Si", 0.1667, 0.3333, 0.3837], ["Si", 0.3333, 0.6667, 0.3837], ["Si", 0.3333, 0.1667, 0.3837], ["Si", 0.5, 0.5, 0.3837], ["Si", 0.6667, 0.8333, 0.3837], ["Si", 0.5, 1.0, 0.3837], ["Si", 0.6667, 0.3333, 0.3837], ["Si", 0.8333, 0.6667, 0.3837], ["Si", 0.8333, 0.1667, 0.3837], ["C", 0.1667, 0.6667, 0.3698], ["C", 0.3333, 0.0, 0.3698], ["C", 0.1667, 0.1667, 0.3698], ["C", 0.3333, 0.5, 0.3698], ["C", 0.5, 0.8333, 0.3698], ["C", 0.5, 0.3333, 0.3698], ["C", 0.6667, 0.6667, 0.3698], ["C", 0.8333, 0.0, 0.3698], ["C", 0.6667, 0.1667, 0.3698], ["C", 0.8333, 0.5, 0.3698], ["C", 0.0, 0.8333, 0.3698], ["C", 0.0, 0.3333, 0.3698], ["H", 0.1667, 0.6667, 0.3461], ["H", 0.3333, 0.0, 0.3461], ["H", 0.1667, 0.1667, 0.3461], ["H", 0.3333, 0.5, 0.3461], ["H", 0.5, 0.8333, 0.3461], ["H", 0.5, 0.3333, 0.3461], ["H", 0.6667, 0.6667, 0.3461], ["H", 0.8333, 0.0, 0.3461], ["H", 0.6667, 0.1667, 0.3461], ["H", 0.8333, 0.5, 0.3461], ["H", 0.0, 0.8333, 0.3461], ["H", 0.0, 0.3333, 0.3461], ["Si", 0.0005, 0.5022, 0.0003], ["Si", 0.168, 0.8339, 0.0007], ["Si", 0.9992, 0.004, 0.9998], ["Si", 0.1621, 0.3321, 0.9997], ["Si", 0.3354, 0.6681, 0.9994], ["Si", 0.3314, 0.1657, 1.0], ["Si", 0.4991, 0.4973, 0.0006], ["Si", 0.6687, 0.8348, 0.0009], ["Si", 0.4974, 0.9972, 0.0009], ["Si", 0.6648, 0.3336, 1.0], ["Si", 0.8313, 0.6636, 0.0004], ["Si", 0.8302, 0.1661, 0.001], ["C", 0.168, 0.668, 0.0139], ["C", 0.3321, 0.9993, 0.0143], ["C", 0.1654, 0.168, 0.0138], ["C", 0.3311, 0.4988, 0.013], ["C", 0.5006, 0.8331, 0.0144], ["C", 0.4982, 0.3312, 0.0143], ["C", 0.6671, 0.6659, 0.0142], ["C", 0.834, 0.0009, 0.0146], ["C", 0.6632, 0.1659, 0.0135], ["C", 0.8333, 0.4994, 0.0141], ["C", 0.9994, 0.8345, 0.0124], ["C", 0.9983, 0.335, 0.014], ["Si", 0.1673, 0.667, 0.0557], ["Si", 0.3331, 0.9997, 0.0559], ["Si", 0.1663, 0.1672, 0.0556], ["Si", 0.3326, 0.4995, 0.0553], ["Si", 0.4997, 0.8329, 0.0558], ["Si", 0.4995, 0.3328, 0.0557], ["Si", 0.6669, 0.6663, 0.0558], ["Si", 0.8337, 0.0001, 0.0559], ["Si", 0.6657, 0.1664, 0.0556], ["Si", 0.8331, 0.4996, 0.0558], ["Si", 0.9997, 0.8336, 0.0554], ["Si", 0.9998, 0.3337, 0.0557], ["C", 0.1667, 0.5, 0.0696], ["C", 0.3333, 0.8333, 0.0696], ["C", 0.1667, 1.0, 0.0696], ["C", 0.3333, 0.3333, 0.0696], ["C", 0.5, 0.6667, 0.0696], ["C", 0.5, 0.1667, 0.0696], ["C", 0.6667, 0.5, 0.0696], ["C", 0.8333, 0.8333, 0.0696], ["C", 0.6667, 1.0, 0.0696], ["C", 0.8333, 0.3333, 0.0696], ["C", 0.0, 0.6667, 0.0696], ["C", 0.0, 0.1667, 0.0696], ["Si", 0.1667, 0.5, 0.1115], ["Si", 0.3333, 0.8333, 0.1115], ["Si", 0.1667, 1.0, 0.1115], ["Si", 0.3333, 0.3333, 0.1115], ["Si", 0.5, 0.6667, 0.1115], ["Si", 0.5, 0.1667, 0.1115], ["Si", 0.6667, 0.5, 0.1115], ["Si", 0.8333, 0.8333, 0.1115], ["Si", 0.6667, 1.0, 0.1115], ["Si", 0.8333, 0.3333, 0.1115], ["Si", 0.0, 0.6667, 0.1115], ["Si", 0.0, 0.1667, 0.1115], ["C", 0.1667, 0.6667, 0.1254], ["C", 0.3333, 0.0, 0.1254], ["C", 0.1667, 0.1667, 0.1254], ["C", 0.3333, 0.5, 0.1254], ["C", 0.5, 0.8333, 0.1254], ["C", 0.5, 0.3333, 0.1254], ["C", 0.6667, 0.6667, 0.1254], ["C", 0.8333, 0.0, 0.1254], ["C", 0.6667, 0.1667, 0.1254], ["C", 0.8333, 0.5, 0.1254], ["C", 0.0, 0.8333, 0.1254], ["C", 0.0, 0.3333, 0.1254], ["Si", 0.1667, 0.6667, 0.1672], ["Si", 0.3333, 0.0, 0.1672], ["Si", 0.1667, 0.1667, 0.1672], ["Si", 0.3333, 0.5, 0.1672], ["Si", 0.5, 0.8333, 0.1672], ["Si", 0.5, 0.3333, 0.1672], ["Si", 0.6667, 0.6667, 0.1672], ["Si", 0.8333, 0.0, 0.1672], ["Si", 0.6667, 0.1667, 0.1672], ["Si", 0.8333, 0.5, 0.1672], ["Si", 0.0, 0.8333, 0.1672], ["Si", 0.0, 0.3333, 0.1672], ["C", 1.0, 0.5, 0.181], ["C", 0.1667, 0.8333, 0.181], ["C", 0.0, 0.0, 0.181], ["C", 0.1667, 0.3333, 0.181], ["C", 0.3333, 0.6667, 0.181], ["C", 0.3333, 0.1667, 0.181], ["C", 0.5, 0.5, 0.181], ["C", 0.6667, 0.8333, 0.181], ["C", 0.5, 1.0, 0.181], ["C", 0.6667, 0.3333, 0.181], ["C", 0.8333, 0.6667, 0.181], ["C", 0.8333, 0.1667, 0.181], ["Si", 1.0, 0.5, 0.223], ["Si", 0.1667, 0.8333, 0.223], ["Si", 0.0, 0.0, 0.223], ["Si", 0.1667, 0.3333, 0.223], ["Si", 0.3333, 0.6667, 0.223], ["Si", 0.3333, 0.1667, 0.223], ["Si", 0.5, 0.5, 0.223], ["Si", 0.6667, 0.8333, 0.223], ["Si", 0.5, 1.0, 0.223], ["Si", 0.6667, 0.3333, 0.223], ["Si", 0.8333, 0.6667, 0.223], ["Si", 0.8333, 0.1667, 0.223], ["C", 0.1667, 0.6667, 0.2369], ["C", 0.3333, 0.0, 0.2369], ["C", 0.1667, 0.1667, 0.2369], ["C", 0.3333, 0.5, 0.2369], ["C", 0.5, 0.8333, 0.2369], ["C", 0.5, 0.3333, 0.2369], ["C", 0.6667, 0.6667, 0.2369], ["C", 0.8333, 0.0, 0.2369], ["C", 0.6667, 0.1667, 0.2369], ["C", 0.8333, 0.5, 0.2369], ["C", 0.0, 0.8333, 0.2369], ["C", 0.0, 0.3333, 0.2369], ["H", 0.1667, 0.6667, 0.2606], ["H", 0.3333, 0.0, 0.2606], ["H", 0.1667, 0.1667, 0.2606], ["H", 0.3333, 0.5, 0.2606], ["H", 0.5, 0.8333, 0.2606], ["H", 0.5, 0.3333, 0.2606], ["H", 0.6667, 0.6667, 0.2606], ["H", 0.8333, 0.0, 0.2606], ["H", 0.6667, 0.1667, 0.2606], ["H", 0.8333, 0.5, 0.2606], ["H", 0.0, 0.8333, 0.2606], ["H", 0.0, 0.3333, 0.2606], ["O", 0.5242, 0.0393, 0.8586], ["O", 0.1697, 0.8326, 0.9628], ["O", 0.4763, 0.9767, 0.9644], ["O", 0.9851, 0.3284, 0.9125], ["Ta", 0.8542, 0.8357, 0.6683], ["Sc", 0.3601, 0.4182, 0.8205], ["O", 0.8377, 0.6511, 0.9633], ["Ta", 0.3027, 0.3186, 0.8854], ["Ta", 0.2807, 0.6411, 0.796], ["O", 0.7121, 0.3673, 0.7492], ["O", 0.4696, 0.4978, 0.8611], ["Ta", 0.3148, 0.988, 0.6665], ["O", 0.0141, 0.829, 0.9167], ["O", 0.4908, 0.3166, 0.9109], ["O", 0.0768, 0.8893, 0.7595], ["O", 0.8198, 0.1615, 0.6428], ["O", 0.4666, 0.6309, 0.8093], ["O", 0.1617, 0.185, 0.9125], ["O", 0.2679, 0.0943, 0.6964], ["O", 0.3286, 0.1437, 0.642], ["Ta", 0.6711, 0.19, 0.8284], ["N", 0.5116, 0.5009, 0.9629], ["O", 0.1065, 0.6295, 0.8052], ["Ta", 0.4471, 0.6562, 0.8731], ["O", 0.5197, 0.3608, 0.6948], ["O", 0.6535, 0.1497, 0.9082], ["O", 0.3278, 0.6411, 0.6424], ["N", 0.3359, 0.99, 0.9116], ["O", 0.7639, 0.2038, 0.7035], ["O", 0.7188, 0.0577, 0.8106], ["O", 0.7533, 0.8281, 0.7933], ["Sc", 0.1795, 0.0257, 0.9352], ["O", 0.8633, 0.9987, 0.6931], ["O", 0.5135, 0.1407, 0.8019], ["Sc", 0.9296, 0.5807, 0.8235], ["N", 0.8288, 0.6679, 0.6441], ["O", 0.679, 0.6709, 0.6893], ["O", 0.0558, 0.424, 0.7037], ["O", 0.8328, 0.4966, 0.9147], ["O", 0.9201, 0.0378, 0.7594], ["Ta", 0.7308, 0.0421, 0.6779], ["O", 0.1568, 0.333, 0.6401], ["Ta", 0.6798, 0.0049, 0.8853], ["O", 0.201, 0.4166, 0.7948], ["N", 0.6218, 0.8382, 0.8567], ["O", 0.3187, 0.1513, 0.9646], ["O", 0.9609, 0.4954, 0.8618], ["O", 0.4906, 0.8214, 0.9079], ["O", 0.4229, 0.4877, 0.7354], ["O", 0.3159, 0.6186, 0.6948], ["O", 0.1753, 0.8453, 0.6422], ["O", 0.8114, 0.1768, 0.8623], ["Ta", 0.848, 0.3563, 0.8877], ["O", 0.7759, 0.3702, 0.8097], ["O", 0.9964, 0.6022, 0.7351], ["Ta", 0.0932, 0.7936, 0.7255], ["O", 0.1422, 0.328, 0.9627], ["O", 0.015, 0.5215, 0.9637], ["Ta", 0.3515, 0.8448, 0.936], ["O", 0.2576, 0.8535, 0.7004], ["Ta", 0.9632, 0.9184, 0.7892], ["Ta", 0.6789, 0.499, 0.6691], ["O", 0.5149, 0.5143, 0.6438], ["Sc", 0.171, 0.4993, 0.9366], ["O", 0.3345, 0.5133, 0.9068], ["Sc", 0.5356, 0.6842, 0.9404], ["Ta", 0.3426, 0.281, 0.7129], ["O", 0.9508, 0.7759, 0.8155], ["O", 0.5213, 0.4121, 0.7989], ["Ta", 0.1677, 0.4739, 0.6665], ["O", 0.395, 0.2171, 0.7507], ["N", 0.2754, 0.6495, 0.7551], ["Ta", 0.5531, 0.2936, 0.7755], ["O", 0.6722, 0.8342, 0.9654], ["O", 0.8121, 0.4782, 0.6931], ["O", 0.6656, 0.3479, 0.9641], ["O", 0.976, 0.8139, 0.6992], ["O", 0.3015, 0.6349, 0.851], ["N", 0.6904, 0.855, 0.6462], ["O", 0.4366, 0.8431, 0.8007], ["Ta", 0.8653, 0.3861, 0.7233], ["O", 0.3574, 0.1936, 0.8643], ["Ta", 0.607, 0.8431, 0.8131], ["Ta", 0.6286, 0.4679, 0.9364], ["O", 0.4823, 0.0047, 0.645], ["Ta", 0.989, 0.6687, 0.9348], ["Ta", 0.0372, 0.2254, 0.7724], ["O", 0.1979, 0.3157, 0.8545], ["Ta", 0.4755, 0.1444, 0.888], ["O", 0.0745, 0.1071, 0.8044], ["O", 0.1679, 0.2773, 0.7416], ["O", 0.6707, 0.3129, 0.8647], ["O", 0.6636, 0.3536, 0.642], ["O", 0.6443, 0.6247, 0.9133], ["O", 0.9398, 0.3196, 0.7581], ["Sc", 0.5158, 0.7039, 0.6732], ["O", 0.0302, 0.4994, 0.6434], ["O", 0.56, 0.8919, 0.6926], ["N", 0.3384, 0.6741, 0.9608], ["O", 0.9945, 0.9778, 0.6418], ["Ta", 0.2605, 0.5022, 0.73], ["N", 0.838, 0.1596, 0.9638], ["O", 0.2548, 0.3636, 0.6897], ["Ta", 0.962, 0.1557, 0.9382], ["O", 0.1633, 0.6758, 0.9178], ["O", 0.0081, 0.0225, 0.9625], ["O", 0.8252, 0.0143, 0.9089]]}, "definitions": "The barrier for holes is the channel's valence edge less the insulator's, and that for electrons is the insulator's conduction edge less the channel's. By our own rule, the glass's valence edge passes over one filled level for every 20 anions, which in oxides usually puts it 0.2 to 0.7 eV under the highest, and with nitrogen can put it further. Its conduction edge passes over up to as many empty levels that are spread over fewer than ten atoms.", "run_times": ["r²SCAN and HSE06 on the channel's crystal (8 atoms): 8 s on 16 vCPUs (Intel Xeon).", "melt, quench and vibrations of the glass with PET-MAD, 6 runs (99 atoms): 688 to 2,111 s each on 4 vCPUs (AMD EPYC, Intel Xeon).", "r²SCAN relaxation of the glass in the DFT code, 6 runs (99 atoms): 263 to 852 s each on 16 vCPUs (Intel Xeon).", "levels of the glass in the DFT code, once with HSE06 and twice with dielectric-dependent PBE0, 6 runs (99 atoms): 327 to 573 s each on 16 vCPUs (Intel Xeon).", "melt and quench of the insulator on the channel with PET-MAD, 10 runs (275 atoms): 857 to 1,807 s each on 16 vCPUs (AMD EPYC, Intel Xeon).", "r²SCAN relaxation of the stack in the DFT code, 10 runs (371 atoms): 196 to 409 s each on 16 vCPUs (Intel Xeon)."]}